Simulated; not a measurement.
{"formula": "HfSnO3", "space_group": "R-3", "property": "orbital make-up of the electronic states", "method": {"name": "r²SCAN+rVV10, with Löwdin's projections of the states", "program": "our DFT code", "known_error": "In our tests on 61 crystals, our DFT code and VASP agreed within 0.05 eV on a centre and 1 point on a share nine times in ten, but another choice of orbitals often changes a share by 10 to 60% of itself, and typically moves a centre by 0.1 eV, or by 0.3 for an early metal's d and 0.7 for a metal's p."}, "notes": ["Our DFT code projects the states on free atoms' orbitals, made orthogonal by Löwdin's method, and our own script averages over energy, so counts and shares are approximate.", "A shell's centre is the mean energy of the middle 80% of its filled states, over all its element's atoms, and its marks are the means around their 10% and 90% points. Its count includes its share of the bonds, so a formally empty shell has one too.", "What a shell has below the lowest energy that is counted, as in the 2s bands of N, O and F, is left out, so its count can be short.", "Energies are from the valence-band top, and states are counted down to −12 eV, or −17 for Sn 5s. A shell may have gaps between its marks, so its centre is a mean and needn't be a level. Weight in a distant band can pull a mark far out, and the centre too.", "The shares of the highest filled and the lowest empty state are means over any states that are degenerate with them. Those within 0.3 eV can differ, since a flatter band nearby can outweigh that state.", "The rest of the states lies in shells that aren't named, such as most elements' outer s, or in no orbital, as between the atoms. Most metals' empty p shells aren't projected on, so their neighbours' counts and shares take in part of that weight.", "These states are calculated without spin–orbit coupling, which would split Hf 5d and Sn 5p.", "The remaining notes are on the crystal's structure and ground state.", "The gap in r²SCAN+rVV10 is typically 20 to 30% too narrow, by our tests."], "caution": "The crystal's structure or ground state is in some doubt; see the notes after the results.", "values": {"filled_shells": {"Hf 5d": {"electrons_per_atom": 1.7, "centre_eV": -4.78, "lower_mark_eV": -6.7, "upper_mark_eV": -2.9}, "Sn 5s": {"electrons_per_atom": 1.6, "centre_eV": -4.55, "lower_mark_eV": -7.7, "upper_mark_eV": -0.9}, "Sn 5p": {"electrons_per_atom": 1.1, "centre_eV": -3.57, "lower_mark_eV": -5.8, "upper_mark_eV": -1.1}, "O 2p": {"electrons_per_atom": 5.0, "centre_eV": -3.95, "lower_mark_eV": -6.3, "upper_mark_eV": -2.3}}, "shares_within_0.3_eV_of_the_valence_band_top_percent": {"Sn 5s": 46, "O 2p": 33, "Sn 5p": 18, "Hf 5d": 1, "the rest": 2}, "shares_within_0.3_eV_of_the_conduction_band_bottom_percent": {"Sn 5p": 61, "Hf 5d": 22, "O 2p": 5, "Sn 5s": 2, "the rest": 10}, "shares_of_the_highest_filled_state_percent": {"Sn 5s": 47, "O 2p": 34, "Sn 5p": 17, "the rest": 1}, "shares_of_the_lowest_empty_state_percent": {"Sn 5p": 69, "Hf 5d": 14, "O 2p": 5, "Sn 5s": 1, "the rest": 11}}, "structure": {"cell": {"a": 5.376, "c": 20.384}, "sites": [["Hf", "6c", 0, 0, 0.1674], ["Sn", "6c", 0, 0, 0.3921], ["O", "18f", 0.0014, 0.3442, 0.5539]], "relaxed_in": "r²SCAN+rVV10", "starting_structure": "a calculated one from the Materials Project"}, "ground_state": {"method": "r²SCAN+rVV10", "program": "our DFT code", "energy_above_hull_meV_per_atom": 149, "magnetic_order": "none"}, "notes_on_the_results": {"notes": ["The remaining notes are on the crystal's structure and ground state.", "Learned potentials relaxed some other structures of this formula and put them higher, and DFT didn't calculate them, so one may still be lower."]}, "run_times": {"this_property": ["Our DFT code, r²SCAN+rVV10 single point with density of states (10 atoms, 6×6×6 k-mesh, 12×12×12 k-mesh for the density of states): 22 s on 16 vCPUs (AMD EPYC)."]}}